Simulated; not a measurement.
{"formula": "SrMg30FeO32", "space_group": "P4/mmm", "property": "band gap and magnetic moments under pressure", "method": {"name": "r²SCAN+U (U = 2.5 eV on Fe), from cells of slightly less and more volume with the shape and atoms relaxed, at 0 K", "program": "dft", "known_error": "In our tests of r²SCAN on nine mostly stiff crystals without moments, the gap's dE/d ln V was on average 1.0 eV from the measured one and its dE/dP 7 meV per GPa, though a soft crystal's error per GPa can be many times that, and those tests say nothing of a magnet's slopes."}, "notes": ["The remaining notes are on the crystal's structure and ground state.", "In our tests on oxides, the gap in r²SCAN with a U missed measured ones by 0.5 eV on average, and was about as often too wide as too narrow.", "r²SCAN+U can choose the wrong magnetic order, or give one to a crystal that really has none."], "caution": "The crystal's structure or ground state is in some doubt; see the notes after the results.", "structure": {"cell": {"a": 8.518, "c": 8.484}, "sites": [["Sr", "1a", 0, 0, 0], ["Mg", "1c", 0.5, 0.5, 0], ["Mg", "1d", 0.5, 0.5, 0.5], ["Mg", "2e", 0, 0.5, 0.5], ["Mg", "2f", 0, 0.5, 0], ["Mg", "4j", 0.2552, 0.2552, 0], ["Mg", "4k", 0.2501, 0.2501, 0.5], ["Mg", "8s", 0.257, 0, 0.255], ["Mg", "8t", 0.2508, 0.5, 0.2509], ["Fe", "1b", 0, 0, 0.5], ["O", "2g", 0, 0, 0.2697], ["O", "2h", 0.5, 0.5, 0.2506], ["O", "4i", 0, 0.5, 0.2524], ["O", "4l", 0.2702, 0, 0], ["O", "4m", 0.2608, 0, 0.5], ["O", "4n", 0.2539, 0.5, 0], ["O", "4o", 0.2519, 0.5, 0.5], ["O", "8r", 0.2494, 0.2494, 0.2498]], "relaxed_in": "r²SCAN+U (U = 2.5 eV on Fe)", "starting_structure": "a calculated one from the Materials Project"}, "values": {"gap_slope_with_pressure_meV_per_GPa": 39.1, "gap_slope_with_log_volume_eV": -6.31, "least_direct_gap_slope_with_log_volume_eV": null, "log_moment_slope_with_log_volume": 0.0, "hydrostatic_bulk_modulus_GPa": 161}, "ground_state": {"method": "r²SCAN+U", "program": "dft", "energy_above_hull_meV_per_atom": 49, "band_gap_eV": 3.25, "magnetic_order": "ferromagnetic", "kind_of_order_is_decided_in_this_method": false}, "notes_on_the_results": {"notes": ["With 2% less and more volume (steps of 0.02 in ln V), and the shape and atoms relaxed, in the same magnetic order, the pressure changes by +3.36 and −3.09 GPa, which is a bulk modulus of 161 GPa. Each 1% of volume changes a by 0.34% and c by 0.32%.", "The r²SCAN+U gap changes by +128 meV when squeezed and by −124 meV when stretched, so dE/d ln V is −6.31 eV and dE/dP is 39.1 meV per GPa.", "The least direct gap is given no slope, since the cell folds the bands of a smaller one.", "The integral of the spin density's size, which is 0.06 μB per atom, changes by 0.00% when squeezed and by 0.00% when stretched, so d ln m/d ln V is 0.00. The net moment doesn't change.", "The remaining notes are on the crystal's structure and ground state.", "The lowest calculated mixture of competing phases rests on the fitted energy of Fe, with which that metal's compounds are usually off by 0.1 eV for each of its atoms, and seldom by over 0.3. Alloys and other metal-rich compounds of Fe are left out in r²SCAN+U, and one of them might lower the mixture.", "The magnetic order is undecided, since the lowest states are too close to rank with confidence. The spins lie 8.5 Å or more apart and hardly couple, so they would be paramagnetic at all but the lowest temperatures."]}, "run_times": {"this_property": ["r²SCAN+U relaxation in a fixed cell, 5 runs (64 atoms, 54 k-points, spin-polarised): from 21 s (1 step) to 2.2 min (4 steps) on 16 vCPUs, summing to 5.8 min.", "r²SCAN+U single point with band energies, 3 runs (64 atoms, 54 k-points, bands at 26 k-points, spin-polarised): 66 to 89 s each on 16 vCPUs (Intel Xeon), summing to 4.0 min.", "Together these used 2.6 vCPU-hours."]}}